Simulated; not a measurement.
{"formula": "Co2Ir", "space_group": "Immm", "property": "plasma frequency and Fermi velocity", "method": {"name": "r²SCAN", "program": "The DFT code and BoltzTraP2 26.3.1", "known_error": "In our tests on 28 metals, its plasma frequencies missed the measured ones by 13% in the median and were mostly too high, most of all in the magnets Fe and FeSn, at 1.7 and 2.6 times the measured."}, "notes": ["BoltzTraP2 interpolated the bands from 903 irreducible k-points. The sums over the Fermi surface are at 300 K, without spin–orbit coupling. The plasma frequency is Drude's, unscreened. All electrons are taken to have one mean free path λ, which isn't calculated. Correlations that make electrons heavier are left out.", "These are the figures of the magnetic order that is given, and can change much with that order.", "The remaining notes are on the crystal's structure and ground state.", "r²SCAN puts the magnetic metals Cr, Fe and Co too low in energy beside many of their compounds, so one that has been made can seem unstable, most of all where that element is among its competing phases.", "The magnetic orders were compared without spin–orbit coupling, which is strong on Ir, and can change which is lowest.", "r²SCAN can give a metal moments that are too large, or that the real one lacks, and can choose the wrong order."], "caution": "The crystal's structure or ground state is in some doubt; see the notes after the results.", "values": {"plasma_frequency_eV": 6.4, "rms_fermi_velocity_1e5_m_per_s": 4.97, "resistivity_times_mean_free_path_1e-16_ohm_m2": 6.82, "lowest_plasma_frequency_eV": 5.98, "highest_plasma_frequency_eV": 6.91, "resistivity_times_mean_free_path_along_best_axis_1e-16_ohm_m2": 6.04, "resistivity_times_mean_free_path_along_worst_axis_1e-16_ohm_m2": 7.81, "spin_polarisation_of_current_percent": 12}, "structure": {"cell": {"a": 2.65, "b": 3.601, "c": 7.781}, "sites": [["Co", "4i", 0, 0, 0.3313], ["Ir", "2a", 0, 0, 0]], "relaxed_in": "r²SCAN", "starting_structure": "a calculated one from the Alexandria database"}, "ground_state": {"method": "r²SCAN", "program": "dft", "energy_above_hull_meV_per_atom": 54, "magnetic_order": "ferromagnetic"}, "notes_on_the_results": {"notes": ["The plasma frequency is 6.91 eV along a, 6.27 along b and 5.98 along c, with a root mean square of 6.40.", "The resistivity times λ is 6.04 × 10⁻¹⁶ Ω m² along a, 6.84 along b and 7.81 along c, with a harmonic mean of 6.82.", "The mean plasma frequency is 4.78 eV for the majority spin and 4.25 eV for the minority spin, which add in squares. In these sums the two spins have 0.17 and 0.61 states per eV and atom, with root-mean-square velocities of 7.95 and 3.74 × 10⁵ m/s. With one relaxation time, the current's spin polarisation is 12%, in favour of the majority spin.", "The remaining notes are on the crystal's structure and ground state.", "Another structure of this formula, one from Alexandria in space group Cm, lies 33 meV per atom below the crystal."]}, "run_times": {"this_property": ["r²SCAN single point with band energies, 3 runs (3 atoms, 6,000 k-points, spin-polarised): from 13 s (bands at 320 k-points) to 27 s (bands at 322 k-points) on 16 vCPUs, summing to 58 s.", "BoltzTraP2, band interpolation and Boltzmann transport, 2 runs (3 atoms, 10 bands): 18 s (322 irreducible k-points) and 25 s (903 irreducible k-points) on 4 vCPUs (AMD EPYC).", "Together these used 18 vCPU-minutes."]}}